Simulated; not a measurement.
{"material": "amorphous Si₀.₆Sr₀.₄O₀.₉₇N₀.₄₂ on 4H-SiC", "family": "amorphous insulators on GaN and silicon carbide", "design": {"channel": "4H-SiC", "host": "Si", "guest": "Sr", "share": 0.4, "nitrogen": 0.3}, "what": "one periodic stack of amorphous Si₀.₆Sr₀.₄O₀.₉₇N₀.₄₂ and 4H-SiC(0001), with two interfaces", "formula": "Sr18C120H24N22O51Si147", "method": "Quenched from the melt with the learned potential PET-MAD, and partly relaxed in r²SCAN with the channel's inner planes held. The barriers use this stack's line-up, HSE06 edges for the channel, and dielectric-dependent PBE0 edges for the vibrating glass. The channel is two mirrored halves, whose backs are capped with hydrogen and face each other across a gap.", "check_against_measurements": {"summary": "Barriers for holes were compared with 18 photoemission values from three groups, mostly of simple oxides on GaN. A change of insulator within one group's values was 0.63 eV off, against 1.03 eV for predicting no change, but among the metal oxides alone it was hardly better than predicting no change. Barriers for electrons failed the same check (1.6 eV off, no better than no change), and oxynitrides, the interface's own dipole and the other properties are unchecked.", "properties": {"barrier for holes": {"bar": "missed, with an error in a change of 0.63 eV, where 0.5 was allowed and predicting no change gives 1.03", "least_change_taken_as_resolved": "0.65 eV"}}, "failed": {"barrier for electrons": "an error in a change of 1.63 eV, against a bar of 0.50 and 1.60 for predicting no change"}}, "known_limit": "Against 12 measured cases on GaN and SiC, ten of this method's conduction edges were within about 0.8 eV, as often high as low. MgO's was about 3 eV too low, and that of an oxide of Al and Ti 1.5 eV too high. So a change in the barrier for electrons between insulators was no better than predicting none.", "caveats": ["By our own rule, a cell is partly crystallised if its cations' strongest Bragg peak is over half a perfect crystal's. Glassy ones have 0.15 to 0.4 of it, and some lie between.", "The hybrid's gaps of these glasses can miss those of real films by about 2 eV either way. Silica's is 9.9 eV against a measured 8.9 (Afanas'ev and Stesmans, 2000), and MgO's barriers on GaN are 2.3 eV for holes and 0.1 for electrons, against a measured 1.2 and 2.8 (Supardan and colleagues, 2019)."], "against_photoemission": "This very pair wasn't compared. In the check's SiO₂ on 4H-SiC, the insulator's conduction edge over the channel's valence edge is 0.13 eV above one group's measured value, and the barrier for holes is 0.88 eV above one group's measured value. Nitrogen moves the valence edge, and this design may miss by another amount.", "quench_ps": 13.8, "partly_crystallised": false, "strongest_bragg_peak_of_the_cations": 0.174, "barriers_ev": {"electrons": 1.76, "holes": 0.923}, "r2scan_gap_at_one_k_point_ev": 0.021, "largest_force_left_ev_angstrom": 0.387, "structure_from_learned_potential": {"lattice_angstrom": [[9.228, 5.328, 0.0], [-9.228, 5.328, 0.0], [0.0, 0.0, 47.677]], "sites_fractional": [["Si", 0.0024, 0.5056, 0.5737], ["Si", 0.1609, 0.841, 0.5748], ["Si", 0.9988, 0.0099, 0.5709], ["Si", 0.1697, 0.3433, 0.5746], ["Si", 0.3314, 0.6721, 0.5737], ["Si", 0.334, 0.1792, 0.5741], ["Si", 0.5037, 0.5073, 0.5746], ["Si", 0.6613, 0.836, 0.5746], ["Si", 0.4987, 0.0031, 0.5756], ["Si", 0.6645, 0.3327, 0.5768], ["Si", 0.831, 0.6725, 0.5734], ["Si", 0.8262, 0.169, 0.5763], ["C", 0.1665, 0.6751, 0.5619], ["C", 0.3317, 0.0065, 0.5639], ["C", 0.1674, 0.176, 0.561], ["C", 0.3356, 0.5073, 0.5616], ["C", 0.4968, 0.8373, 0.5618], ["C", 0.5025, 0.3403, 0.5619], ["C", 0.6659, 0.6721, 0.5613], ["C", 0.828, 0.0044, 0.5622], ["C", 0.6635, 0.168, 0.5618], ["C", 0.8326, 0.5036, 0.5632], ["C", 0.9975, 0.8387, 0.5605], ["C", 0.9975, 0.3347, 0.5629], ["Si", 0.1668, 0.6685, 0.5216], ["Si", 0.3334, 0.0013, 0.5223], ["Si", 0.1673, 0.1689, 0.5213], ["Si", 0.334, 0.5012, 0.5216], ["Si", 0.4996, 0.834, 0.5217], ["Si", 0.5008, 0.3346, 0.522], ["Si", 0.6661, 0.6672, 0.5215], ["Si", 0.8316, 0.0008, 0.5217], ["Si", 0.6661, 0.1666, 0.5221], ["Si", 0.8327, 0.5, 0.5223], ["Si", 0.9995, 0.8336, 0.5211], ["Si", 0.999, 0.3328, 0.5221], ["C", 0.1667, 0.5, 0.5089], ["C", 0.3333, 0.8333, 0.5089], ["C", 0.1667, 1.0, 0.5089], ["C", 0.3333, 0.3333, 0.5089], ["C", 0.5, 0.6667, 0.5089], ["C", 0.5, 0.1667, 0.5089], ["C", 0.6667, 0.5, 0.5089], ["C", 0.8333, 0.8333, 0.5089], ["C", 0.6667, 1.0, 0.5089], ["C", 0.8333, 0.3333, 0.5089], ["C", 0.0, 0.6667, 0.5089], ["C", 0.0, 0.1667, 0.5089], ["Si", 0.1667, 0.5, 0.4692], ["Si", 0.3333, 0.8333, 0.4692], ["Si", 0.1667, 1.0, 0.4692], ["Si", 0.3333, 0.3333, 0.4692], ["Si", 0.5, 0.6667, 0.4692], ["Si", 0.5, 0.1667, 0.4692], ["Si", 0.6667, 0.5, 0.4692], ["Si", 0.8333, 0.8333, 0.4692], ["Si", 0.6667, 1.0, 0.4692], ["Si", 0.8333, 0.3333, 0.4692], ["Si", 0.0, 0.6667, 0.4692], ["Si", 0.0, 0.1667, 0.4692], ["C", 0.1667, 0.6667, 0.4559], ["C", 0.3333, 0.0, 0.4559], ["C", 0.1667, 0.1667, 0.4559], ["C", 0.3333, 0.5, 0.4559], ["C", 0.5, 0.8333, 0.4559], ["C", 0.5, 0.3333, 0.4559], ["C", 0.6667, 0.6667, 0.4559], ["C", 0.8333, 0.0, 0.4559], ["C", 0.6667, 0.1667, 0.4559], ["C", 0.8333, 0.5, 0.4559], ["C", 0.0, 0.8333, 0.4559], ["C", 0.0, 0.3333, 0.4559], ["Si", 0.1667, 0.6667, 0.4163], ["Si", 0.3333, 0.0, 0.4163], ["Si", 0.1667, 0.1667, 0.4163], ["Si", 0.3333, 0.5, 0.4163], ["Si", 0.5, 0.8333, 0.4163], ["Si", 0.5, 0.3333, 0.4163], ["Si", 0.6667, 0.6667, 0.4163], ["Si", 0.8333, 0.0, 0.4163], ["Si", 0.6667, 0.1667, 0.4163], ["Si", 0.8333, 0.5, 0.4163], ["Si", 0.0, 0.8333, 0.4163], ["Si", 0.0, 0.3333, 0.4163], ["C", 1.0, 0.5, 0.4033], ["C", 0.1667, 0.8333, 0.4033], ["C", 0.0, 0.0, 0.4033], ["C", 0.1667, 0.3333, 0.4033], ["C", 0.3333, 0.6667, 0.4033], ["C", 0.3333, 0.1667, 0.4033], ["C", 0.5, 0.5, 0.4033], ["C", 0.6667, 0.8333, 0.4033], ["C", 0.5, 1.0, 0.4033], ["C", 0.6667, 0.3333, 0.4033], ["C", 0.8333, 0.6667, 0.4033], ["C", 0.8333, 0.1667, 0.4033], ["Si", 1.0, 0.5, 0.3635], ["Si", 0.1667, 0.8333, 0.3635], ["Si", 0.0, 0.0, 0.3635], ["Si", 0.1667, 0.3333, 0.3635], ["Si", 0.3333, 0.6667, 0.3635], ["Si", 0.3333, 0.1667, 0.3635], ["Si", 0.5, 0.5, 0.3635], ["Si", 0.6667, 0.8333, 0.3635], ["Si", 0.5, 1.0, 0.3635], ["Si", 0.6667, 0.3333, 0.3635], ["Si", 0.8333, 0.6667, 0.3635], ["Si", 0.8333, 0.1667, 0.3635], ["C", 0.1667, 0.6667, 0.3503], ["C", 0.3333, 0.0, 0.3503], ["C", 0.1667, 0.1667, 0.3503], ["C", 0.3333, 0.5, 0.3503], ["C", 0.5, 0.8333, 0.3503], ["C", 0.5, 0.3333, 0.3503], ["C", 0.6667, 0.6667, 0.3503], ["C", 0.8333, 0.0, 0.3503], ["C", 0.6667, 0.1667, 0.3503], ["C", 0.8333, 0.5, 0.3503], ["C", 0.0, 0.8333, 0.3503], ["C", 0.0, 0.3333, 0.3503], ["H", 0.1667, 0.6667, 0.3279], ["H", 0.3333, 0.0, 0.3279], ["H", 0.1667, 0.1667, 0.3279], ["H", 0.3333, 0.5, 0.3279], ["H", 0.5, 0.8333, 0.3279], ["H", 0.5, 0.3333, 0.3279], ["H", 0.6667, 0.6667, 0.3279], ["H", 0.8333, 0.0, 0.3279], ["H", 0.6667, 0.1667, 0.3279], ["H", 0.8333, 0.5, 0.3279], ["H", 0.0, 0.8333, 0.3279], ["H", 0.0, 0.3333, 0.3279], ["Si", 0.9981, 0.501, 0.0], ["Si", 0.1678, 0.8365, 0.0003], ["Si", 0.0005, 0.0029, 0.9976], ["Si", 0.1743, 0.3409, 0.0003], ["Si", 0.3349, 0.6692, 0.001], ["Si", 0.3336, 0.1677, 0.0014], ["Si", 0.5018, 0.5021, 0.002], ["Si", 0.6732, 0.8335, 0.0011], ["Si", 0.4991, 0.002, 0.0026], ["Si", 0.6675, 0.3321, 0.0015], ["Si", 0.8333, 0.662, 0.0003], ["Si", 0.8309, 0.1643, 0.9979], ["C", 0.1668, 0.6683, 0.0122], ["C", 0.3316, 0.0004, 0.0147], ["C", 0.1674, 0.17, 0.0122], ["C", 0.3359, 0.5038, 0.0143], ["C", 0.5031, 0.8348, 0.0125], ["C", 0.5007, 0.3339, 0.0131], ["C", 0.6699, 0.6659, 0.0143], ["C", 0.8358, 0.0024, 0.0126], ["C", 0.6679, 0.1666, 0.0135], ["C", 0.8339, 0.4989, 0.0141], ["C", 0.9994, 0.8337, 0.0115], ["C", 0.0015, 0.334, 0.011], ["Si", 0.1664, 0.6669, 0.0528], ["Si", 0.3326, 1.0, 0.0538], ["Si", 0.1662, 0.1671, 0.0526], ["Si", 0.3335, 0.5005, 0.0536], ["Si", 0.5008, 0.8335, 0.0531], ["Si", 0.5002, 0.3334, 0.0532], ["Si", 0.6677, 0.6666, 0.0535], ["Si", 0.8341, 0.0008, 0.0525], ["Si", 0.6673, 0.1667, 0.0532], ["Si", 0.8335, 0.5001, 0.0535], ["Si", 0.9996, 0.8336, 0.0524], ["Si", 0.0, 0.333, 0.0523], ["C", 0.1667, 0.5, 0.0659], ["C", 0.3333, 0.8333, 0.0659], ["C", 0.1667, 1.0, 0.0659], ["C", 0.3333, 0.3333, 0.0659], ["C", 0.5, 0.6667, 0.0659], ["C", 0.5, 0.1667, 0.0659], ["C", 0.6667, 0.5, 0.0659], ["C", 0.8333, 0.8333, 0.0659], ["C", 0.6667, 1.0, 0.0659], ["C", 0.8333, 0.3333, 0.0659], ["C", 0.0, 0.6667, 0.0659], ["C", 0.0, 0.1667, 0.0659], ["Si", 0.1667, 0.5, 0.1056], ["Si", 0.3333, 0.8333, 0.1056], ["Si", 0.1667, 1.0, 0.1056], ["Si", 0.3333, 0.3333, 0.1056], ["Si", 0.5, 0.6667, 0.1056], ["Si", 0.5, 0.1667, 0.1056], ["Si", 0.6667, 0.5, 0.1056], ["Si", 0.8333, 0.8333, 0.1056], ["Si", 0.6667, 1.0, 0.1056], ["Si", 0.8333, 0.3333, 0.1056], ["Si", 0.0, 0.6667, 0.1056], ["Si", 0.0, 0.1667, 0.1056], ["C", 0.1667, 0.6667, 0.1188], ["C", 0.3333, 0.0, 0.1188], ["C", 0.1667, 0.1667, 0.1188], ["C", 0.3333, 0.5, 0.1188], ["C", 0.5, 0.8333, 0.1188], ["C", 0.5, 0.3333, 0.1188], ["C", 0.6667, 0.6667, 0.1188], ["C", 0.8333, 0.0, 0.1188], ["C", 0.6667, 0.1667, 0.1188], ["C", 0.8333, 0.5, 0.1188], ["C", 0.0, 0.8333, 0.1188], ["C", 0.0, 0.3333, 0.1188], ["Si", 0.1667, 0.6667, 0.1584], ["Si", 0.3333, 0.0, 0.1584], ["Si", 0.1667, 0.1667, 0.1584], ["Si", 0.3333, 0.5, 0.1584], ["Si", 0.5, 0.8333, 0.1584], ["Si", 0.5, 0.3333, 0.1584], ["Si", 0.6667, 0.6667, 0.1584], ["Si", 0.8333, 0.0, 0.1584], ["Si", 0.6667, 0.1667, 0.1584], ["Si", 0.8333, 0.5, 0.1584], ["Si", 0.0, 0.8333, 0.1584], ["Si", 0.0, 0.3333, 0.1584], ["C", 1.0, 0.5, 0.1715], ["C", 0.1667, 0.8333, 0.1715], ["C", 0.0, 0.0, 0.1715], ["C", 0.1667, 0.3333, 0.1715], ["C", 0.3333, 0.6667, 0.1715], ["C", 0.3333, 0.1667, 0.1715], ["C", 0.5, 0.5, 0.1715], ["C", 0.6667, 0.8333, 0.1715], ["C", 0.5, 1.0, 0.1715], ["C", 0.6667, 0.3333, 0.1715], ["C", 0.8333, 0.6667, 0.1715], ["C", 0.8333, 0.1667, 0.1715], ["Si", 1.0, 0.5, 0.2112], ["Si", 0.1667, 0.8333, 0.2112], ["Si", 0.0, 0.0, 0.2112], ["Si", 0.1667, 0.3333, 0.2112], ["Si", 0.3333, 0.6667, 0.2112], ["Si", 0.3333, 0.1667, 0.2112], ["Si", 0.5, 0.5, 0.2112], ["Si", 0.6667, 0.8333, 0.2112], ["Si", 0.5, 1.0, 0.2112], ["Si", 0.6667, 0.3333, 0.2112], ["Si", 0.8333, 0.6667, 0.2112], ["Si", 0.8333, 0.1667, 0.2112], ["C", 0.1667, 0.6667, 0.2245], ["C", 0.3333, 0.0, 0.2245], ["C", 0.1667, 0.1667, 0.2245], ["C", 0.3333, 0.5, 0.2245], ["C", 0.5, 0.8333, 0.2245], ["C", 0.5, 0.3333, 0.2245], ["C", 0.6667, 0.6667, 0.2245], ["C", 0.8333, 0.0, 0.2245], ["C", 0.6667, 0.1667, 0.2245], ["C", 0.8333, 0.5, 0.2245], ["C", 0.0, 0.8333, 0.2245], ["C", 0.0, 0.3333, 0.2245], ["H", 0.1667, 0.6667, 0.2469], ["H", 0.3333, 0.0, 0.2469], ["H", 0.1667, 0.1667, 0.2469], ["H", 0.3333, 0.5, 0.2469], ["H", 0.5, 0.8333, 0.2469], ["H", 0.5, 0.3333, 0.2469], ["H", 0.6667, 0.6667, 0.2469], ["H", 0.8333, 0.0, 0.2469], ["H", 0.6667, 0.1667, 0.2469], ["H", 0.8333, 0.5, 0.2469], ["H", 0.0, 0.8333, 0.2469], ["H", 0.0, 0.3333, 0.2469], ["Sr", 0.994, 0.1797, 0.6475], ["Si", 0.3359, 0.0113, 0.9539], ["O", 0.4471, 0.1811, 0.6998], ["N", 0.5862, 0.7235, 0.729], ["N", 0.1967, 0.3718, 0.6116], ["O", 0.71, 0.2509, 0.7163], ["Sr", 0.3615, 0.64, 0.8365], ["O", 0.6857, 0.8119, 0.967], ["O", 0.8159, 0.4301, 0.9191], ["O", 0.6318, 0.2623, 0.8043], ["O", 0.2754, 0.826, 0.8502], ["O", 0.2104, 0.3755, 0.9644], ["Sr", 0.028, 0.5656, 0.7887], ["Si", 0.8201, 0.4753, 0.9509], ["Sr", 0.9744, 0.8526, 0.9231], ["N", 0.2165, 0.1173, 0.8031], ["N", 0.8987, 0.2883, 0.8208], ["O", 0.6817, 0.3377, 0.9668], ["Si", 0.1564, 0.5005, 0.6275], ["Si", 0.7335, 0.7578, 0.8618], ["O", 0.9759, 0.5066, 0.9654], ["Si", 0.1768, 0.0095, 0.7744], ["N", 0.6623, 0.3112, 0.612], ["Sr", 0.8956, 0.4781, 0.8711], ["O", 0.9021, 0.5274, 0.7339], ["O", 0.7046, 0.7046, 0.6582], ["Si", 0.6657, 0.6597, 0.954], ["Si", 0.2689, 0.8206, 0.7527], ["Si", 0.6623, 0.6772, 0.6238], ["N", 0.6814, 0.041, 0.7899], ["Sr", 0.8013, 0.6926, 0.7486], ["O", 0.1061, 0.4542, 0.8593], ["Si", 0.5695, 0.8935, 0.7708], ["O", 0.4658, 0.7962, 0.6583], ["O", 0.6373, 0.3874, 0.7556], ["O", 0.0081, 0.9572, 0.7652], ["N", 0.9229, 0.8138, 0.7033], ["O", 0.1713, 0.0671, 0.7009], ["O", 0.8204, 0.1584, 0.9639], ["Sr", 0.5736, 0.9332, 0.6999], ["N", 0.8085, 0.6318, 0.9625], ["N", 0.5123, 0.5128, 0.6128], ["O", 0.1604, 0.8329, 0.6735], ["N", 0.4678, 0.4062, 0.7974], ["Si", 0.1226, 0.8145, 0.8577], ["O", 0.3294, 0.3422, 0.7218], ["N", 0.6666, 0.8509, 0.7453], ["O", 0.3318, 0.6554, 0.9659], ["N", 0.0923, 0.4605, 0.6593], ["O", 0.1296, 0.8514, 0.6102], ["Si", 0.2954, 0.2952, 0.8056], ["Si", 0.8452, 0.8444, 0.6754], ["O", 0.0353, 0.1677, 0.8512], ["Si", 0.7711, 0.3711, 0.7419], ["O", 0.3772, 0.5645, 0.9188], ["N", 0.781, 0.5561, 0.7982], ["Si", 0.6206, 0.4033, 0.7906], ["Si", 0.0591, 0.3251, 0.8363], ["Sr", 0.499, 0.5235, 0.6889], ["O", 0.8185, 0.9796, 0.6811], ["O", 0.1867, 0.8449, 0.7251], ["Sr", 0.1079, 0.6004, 0.7017], ["Sr", 0.333, 0.0564, 0.6498], ["O", 0.0333, 0.5153, 0.6081], ["Si", 0.9846, 0.8609, 0.6192], ["Si", 0.3503, 0.3604, 0.6242], ["N", 0.6339, 0.813, 0.6115], ["Si", 0.0313, 0.0392, 0.872], ["Si", 0.8271, 0.6579, 0.8264], ["O", 0.3304, 0.2093, 0.6086], ["Si", 0.7629, 0.2187, 0.7971], ["Sr", 0.9136, 0.0279, 0.8074], ["O", 0.1257, 0.9695, 0.8567], ["O", 0.3348, 0.1517, 0.9667], ["Sr", 0.2697, 0.7475, 0.9146], ["N", 0.5585, 0.6936, 0.8698], ["O", 0.0643, 0.7321, 0.8878], ["O", 0.1039, 0.1021, 0.9019], ["O", 0.7825, 0.7868, 0.8264], ["N", 0.2016, 0.3798, 0.8125], ["N", 0.5077, 0.9917, 0.6132], ["Si", 0.6204, 0.2639, 0.6883], ["O", 0.1903, 0.8592, 0.9649], ["O", 0.217, 0.6475, 0.7502], ["Sr", 0.0247, 0.2034, 0.9346], ["O", 0.3274, 0.678, 0.6106], ["O", 0.4767, 0.0051, 0.9681], ["O", 0.7582, 0.6078, 0.8585], ["O", 0.5297, 0.8448, 0.9141], ["O", 0.8362, 0.3128, 0.767], ["O", 0.2944, 0.1123, 0.7494], ["Sr", 0.3768, 0.5397, 0.7603], ["Si", 0.3189, 0.1879, 0.719], ["N", 0.8614, 0.9028, 0.8786], ["N", 0.5019, 0.5215, 0.9654], ["Sr", 0.4012, 0.0236, 0.8161], ["O", 0.0008, 0.0094, 0.6057], ["O", 0.3347, 0.3227, 0.6565], ["N", 0.8291, 0.6996, 0.6107], ["O", 0.4638, 0.7568, 0.7908], ["O", 0.6732, 0.4306, 0.6824], ["O", 0.6645, 0.6821, 0.9206], ["O", 0.0054, 0.0098, 0.9638], ["Si", 0.5392, 0.7063, 0.9041], ["O", 0.4495, 0.9144, 0.7491], ["Sr", 0.848, 0.4978, 0.6439], ["Si", 0.1058, 0.8857, 0.6999], ["Si", 0.4873, 0.825, 0.6258], ["N", 0.2078, 0.8683, 0.7809], ["O", 0.9747, 0.9056, 0.651], ["Sr", 0.6332, 0.0937, 0.9283], ["Sr", 0.93, 0.0479, 0.7283], ["Si", 0.6531, 0.1625, 0.6265], ["N", 0.6344, 0.1631, 0.6621], ["Si", 0.3554, 0.5254, 0.9524], ["O", 0.0006, 0.7073, 0.8329], ["O", 0.3597, 0.0043, 0.9216], ["O", 0.8057, 0.1612, 0.6123]]}, "structure_after_r2scan": {"lattice_angstrom": [[9.228, 5.328, 0.0], [-9.228, 5.328, 0.0], [0.0, 0.0, 47.677]], "sites_fractional": [["Si", 0.0036, 0.5025, 0.5736], ["Si", 0.161, 0.8364, 0.5746], ["Si", 0.9995, 0.0057, 0.5717], ["Si", 0.1699, 0.3382, 0.574], ["Si", 0.3341, 0.672, 0.5732], ["Si", 0.3351, 0.1744, 0.5745], ["Si", 0.502, 0.502, 0.5747], ["Si", 0.6625, 0.8323, 0.5749], ["Si", 0.5008, 0.0003, 0.5746], ["Si", 0.6672, 0.3306, 0.5773], ["Si", 0.8305, 0.6677, 0.5734], ["Si", 0.8287, 0.1662, 0.5751], ["C", 0.1667, 0.6722, 0.5617], ["C", 0.3319, 0.0027, 0.5635], ["C", 0.168, 0.1713, 0.5611], ["C", 0.3353, 0.5043, 0.5614], ["C", 0.5002, 0.8356, 0.5607], ["C", 0.5032, 0.3365, 0.562], ["C", 0.6654, 0.668, 0.5612], ["C", 0.8299, 0.001, 0.562], ["C", 0.6654, 0.1667, 0.5612], ["C", 0.8342, 0.5012, 0.5629], ["C", 0.9976, 0.8355, 0.5605], ["C", 0.9992, 0.3327, 0.5622], ["Si", 0.1666, 0.6679, 0.5218], ["Si", 0.3331, 0.0007, 0.5224], ["Si", 0.1672, 0.1678, 0.5215], ["Si", 0.334, 0.5008, 0.5217], ["Si", 0.5004, 0.8335, 0.5215], ["Si", 0.5008, 0.3336, 0.5223], ["Si", 0.6658, 0.6666, 0.5216], ["Si", 0.8316, 0.9997, 0.5219], ["Si", 0.6663, 0.1666, 0.522], ["Si", 0.833, 0.4994, 0.5224], ["Si", 0.9994, 0.8332, 0.5212], ["Si", 0.9993, 0.3326, 0.522], ["C", 0.1667, 0.5, 0.5089], ["C", 0.3333, 0.8333, 0.5089], ["C", 0.1667, 1.0, 0.5089], ["C", 0.3333, 0.3333, 0.5089], ["C", 0.5, 0.6667, 0.5089], ["C", 0.5, 0.1667, 0.5089], ["C", 0.6667, 0.5, 0.5089], ["C", 0.8333, 0.8333, 0.5089], ["C", 0.6667, 1.0, 0.5089], ["C", 0.8333, 0.3333, 0.5089], ["C", 0.0, 0.6667, 0.5089], ["C", 0.0, 0.1667, 0.5089], ["Si", 0.1667, 0.5, 0.4692], ["Si", 0.3333, 0.8333, 0.4692], ["Si", 0.1667, 1.0, 0.4692], ["Si", 0.3333, 0.3333, 0.4692], ["Si", 0.5, 0.6667, 0.4692], ["Si", 0.5, 0.1667, 0.4692], ["Si", 0.6667, 0.5, 0.4692], ["Si", 0.8333, 0.8333, 0.4692], ["Si", 0.6667, 1.0, 0.4692], ["Si", 0.8333, 0.3333, 0.4692], ["Si", 0.0, 0.6667, 0.4692], ["Si", 0.0, 0.1667, 0.4692], ["C", 0.1667, 0.6667, 0.4559], ["C", 0.3333, 0.0, 0.4559], ["C", 0.1667, 0.1667, 0.4559], ["C", 0.3333, 0.5, 0.4559], ["C", 0.5, 0.8333, 0.4559], ["C", 0.5, 0.3333, 0.4559], ["C", 0.6667, 0.6667, 0.4559], ["C", 0.8333, 0.0, 0.4559], ["C", 0.6667, 0.1667, 0.4559], ["C", 0.8333, 0.5, 0.4559], ["C", 0.0, 0.8333, 0.4559], ["C", 0.0, 0.3333, 0.4559], ["Si", 0.1667, 0.6667, 0.4163], ["Si", 0.3333, 0.0, 0.4163], ["Si", 0.1667, 0.1667, 0.4163], ["Si", 0.3333, 0.5, 0.4163], ["Si", 0.5, 0.8333, 0.4163], ["Si", 0.5, 0.3333, 0.4163], ["Si", 0.6667, 0.6667, 0.4163], ["Si", 0.8333, 0.0, 0.4163], ["Si", 0.6667, 0.1667, 0.4163], ["Si", 0.8333, 0.5, 0.4163], ["Si", 0.0, 0.8333, 0.4163], ["Si", 0.0, 0.3333, 0.4163], ["C", 1.0, 0.5, 0.4033], ["C", 0.1667, 0.8333, 0.4033], ["C", 0.0, 0.0, 0.4033], ["C", 0.1667, 0.3333, 0.4033], ["C", 0.3333, 0.6667, 0.4033], ["C", 0.3333, 0.1667, 0.4033], ["C", 0.5, 0.5, 0.4033], ["C", 0.6667, 0.8333, 0.4033], ["C", 0.5, 1.0, 0.4033], ["C", 0.6667, 0.3333, 0.4033], ["C", 0.8333, 0.6667, 0.4033], ["C", 0.8333, 0.1667, 0.4033], ["Si", 1.0, 0.5, 0.3635], ["Si", 0.1667, 0.8333, 0.3635], ["Si", 0.0, 0.0, 0.3635], ["Si", 0.1667, 0.3333, 0.3635], ["Si", 0.3333, 0.6667, 0.3635], ["Si", 0.3333, 0.1667, 0.3635], ["Si", 0.5, 0.5, 0.3635], ["Si", 0.6667, 0.8333, 0.3635], ["Si", 0.5, 1.0, 0.3635], ["Si", 0.6667, 0.3333, 0.3635], ["Si", 0.8333, 0.6667, 0.3635], ["Si", 0.8333, 0.1667, 0.3635], ["C", 0.1667, 0.6667, 0.3503], ["C", 0.3333, 0.0, 0.3503], ["C", 0.1667, 0.1667, 0.3503], ["C", 0.3333, 0.5, 0.3503], ["C", 0.5, 0.8333, 0.3503], ["C", 0.5, 0.3333, 0.3503], ["C", 0.6667, 0.6667, 0.3503], ["C", 0.8333, 0.0, 0.3503], ["C", 0.6667, 0.1667, 0.3503], ["C", 0.8333, 0.5, 0.3503], ["C", 0.0, 0.8333, 0.3503], ["C", 0.0, 0.3333, 0.3503], ["H", 0.1667, 0.6667, 0.3279], ["H", 0.3333, 0.0, 0.3279], ["H", 0.1667, 0.1667, 0.3279], ["H", 0.3333, 0.5, 0.3279], ["H", 0.5, 0.8333, 0.3279], ["H", 0.5, 0.3333, 0.3279], ["H", 0.6667, 0.6667, 0.3279], ["H", 0.8333, 0.0, 0.3279], ["H", 0.6667, 0.1667, 0.3279], ["H", 0.8333, 0.5, 0.3279], ["H", 0.0, 0.8333, 0.3279], ["H", 0.0, 0.3333, 0.3279], ["Si", 0.9983, 0.5011, 0.0003], ["Si", 0.169, 0.835, 0.0003], ["Si", 0.9992, 0.9969, 0.9974], ["Si", 0.1725, 0.3375, 0.0001], ["Si", 0.334, 0.6662, 0.0007], ["Si", 0.3338, 0.1651, 0.0005], ["Si", 0.5014, 0.5005, 0.0022], ["Si", 0.6712, 0.8336, 0.0013], ["Si", 0.5001, 0.0014, 0.0022], ["Si", 0.6695, 0.3325, 0.0005], ["Si", 0.8331, 0.6639, 0.0015], ["Si", 0.8328, 0.1627, 0.9973], ["C", 0.1678, 0.6672, 0.0124], ["C", 0.3328, 0.9998, 0.0146], ["C", 0.1671, 0.1673, 0.0118], ["C", 0.3347, 0.5012, 0.0143], ["C", 0.5015, 0.8333, 0.0126], ["C", 0.5012, 0.3321, 0.0127], ["C", 0.6684, 0.6664, 0.0148], ["C", 0.8359, 0.0005, 0.0128], ["C", 0.669, 0.1664, 0.0129], ["C", 0.8335, 0.4986, 0.0145], ["C", 0.0014, 0.8324, 0.0124], ["C", 0.0017, 0.3336, 0.0111], ["Si", 0.1666, 0.6667, 0.0528], ["Si", 0.3327, 0.9999, 0.0535], ["Si", 0.1661, 0.1665, 0.0522], ["Si", 0.3332, 0.5, 0.0535], ["Si", 0.5003, 0.8331, 0.0529], ["Si", 0.5002, 0.3327, 0.0529], ["Si", 0.6673, 0.6667, 0.0537], ["Si", 0.8341, 0.0004, 0.0523], ["Si", 0.6676, 0.1668, 0.0527], ["Si", 0.8332, 0.4996, 0.0534], ["Si", 0.0002, 0.8333, 0.0525], ["Si", 1.0, 0.3328, 0.0521], ["C", 0.1667, 0.5, 0.0659], ["C", 0.3333, 0.8333, 0.0659], ["C", 0.1667, 1.0, 0.0659], ["C", 0.3333, 0.3333, 0.0659], ["C", 0.5, 0.6667, 0.0659], ["C", 0.5, 0.1667, 0.0659], ["C", 0.6667, 0.5, 0.0659], ["C", 0.8333, 0.8333, 0.0659], ["C", 0.6667, 1.0, 0.0659], ["C", 0.8333, 0.3333, 0.0659], ["C", 0.0, 0.6667, 0.0659], ["C", 0.0, 0.1667, 0.0659], ["Si", 0.1667, 0.5, 0.1056], ["Si", 0.3333, 0.8333, 0.1056], ["Si", 0.1667, 1.0, 0.1056], ["Si", 0.3333, 0.3333, 0.1056], ["Si", 0.5, 0.6667, 0.1056], ["Si", 0.5, 0.1667, 0.1056], ["Si", 0.6667, 0.5, 0.1056], ["Si", 0.8333, 0.8333, 0.1056], ["Si", 0.6667, 1.0, 0.1056], ["Si", 0.8333, 0.3333, 0.1056], ["Si", 0.0, 0.6667, 0.1056], ["Si", 0.0, 0.1667, 0.1056], ["C", 0.1667, 0.6667, 0.1188], ["C", 0.3333, 0.0, 0.1188], ["C", 0.1667, 0.1667, 0.1188], ["C", 0.3333, 0.5, 0.1188], ["C", 0.5, 0.8333, 0.1188], ["C", 0.5, 0.3333, 0.1188], ["C", 0.6667, 0.6667, 0.1188], ["C", 0.8333, 0.0, 0.1188], ["C", 0.6667, 0.1667, 0.1188], ["C", 0.8333, 0.5, 0.1188], ["C", 0.0, 0.8333, 0.1188], ["C", 0.0, 0.3333, 0.1188], ["Si", 0.1667, 0.6667, 0.1584], ["Si", 0.3333, 0.0, 0.1584], ["Si", 0.1667, 0.1667, 0.1584], ["Si", 0.3333, 0.5, 0.1584], ["Si", 0.5, 0.8333, 0.1584], ["Si", 0.5, 0.3333, 0.1584], ["Si", 0.6667, 0.6667, 0.1584], ["Si", 0.8333, 0.0, 0.1584], ["Si", 0.6667, 0.1667, 0.1584], ["Si", 0.8333, 0.5, 0.1584], ["Si", 0.0, 0.8333, 0.1584], ["Si", 0.0, 0.3333, 0.1584], ["C", 1.0, 0.5, 0.1715], ["C", 0.1667, 0.8333, 0.1715], ["C", 0.0, 0.0, 0.1715], ["C", 0.1667, 0.3333, 0.1715], ["C", 0.3333, 0.6667, 0.1715], ["C", 0.3333, 0.1667, 0.1715], ["C", 0.5, 0.5, 0.1715], ["C", 0.6667, 0.8333, 0.1715], ["C", 0.5, 1.0, 0.1715], ["C", 0.6667, 0.3333, 0.1715], ["C", 0.8333, 0.6667, 0.1715], ["C", 0.8333, 0.1667, 0.1715], ["Si", 1.0, 0.5, 0.2112], ["Si", 0.1667, 0.8333, 0.2112], ["Si", 0.0, 0.0, 0.2112], ["Si", 0.1667, 0.3333, 0.2112], ["Si", 0.3333, 0.6667, 0.2112], ["Si", 0.3333, 0.1667, 0.2112], ["Si", 0.5, 0.5, 0.2112], ["Si", 0.6667, 0.8333, 0.2112], ["Si", 0.5, 1.0, 0.2112], ["Si", 0.6667, 0.3333, 0.2112], ["Si", 0.8333, 0.6667, 0.2112], ["Si", 0.8333, 0.1667, 0.2112], ["C", 0.1667, 0.6667, 0.2245], ["C", 0.3333, 0.0, 0.2245], ["C", 0.1667, 0.1667, 0.2245], ["C", 0.3333, 0.5, 0.2245], ["C", 0.5, 0.8333, 0.2245], ["C", 0.5, 0.3333, 0.2245], ["C", 0.6667, 0.6667, 0.2245], ["C", 0.8333, 0.0, 0.2245], ["C", 0.6667, 0.1667, 0.2245], ["C", 0.8333, 0.5, 0.2245], ["C", 0.0, 0.8333, 0.2245], ["C", 0.0, 0.3333, 0.2245], ["H", 0.1667, 0.6667, 0.2469], ["H", 0.3333, 0.0, 0.2469], ["H", 0.1667, 0.1667, 0.2469], ["H", 0.3333, 0.5, 0.2469], ["H", 0.5, 0.8333, 0.2469], ["H", 0.5, 0.3333, 0.2469], ["H", 0.6667, 0.6667, 0.2469], ["H", 0.8333, 0.0, 0.2469], ["H", 0.6667, 0.1667, 0.2469], ["H", 0.8333, 0.5, 0.2469], ["H", 0.0, 0.8333, 0.2469], ["H", 0.0, 0.3333, 0.2469], ["Sr", 0.96, 0.1364, 0.6496], ["Si", 0.3383, 0.0056, 0.953], ["O", 0.4566, 0.1409, 0.6985], ["N", 0.5785, 0.6614, 0.7247], ["N", 0.1922, 0.356, 0.611], ["O", 0.7209, 0.2028, 0.714], ["Sr", 0.3602, 0.5973, 0.8364], ["O", 0.676, 0.8121, 0.967], ["O", 0.8413, 0.5039, 0.9193], ["O", 0.644, 0.2028, 0.7986], ["O", 0.2764, 0.7874, 0.8451], ["O", 0.2077, 0.3666, 0.9644], ["Sr", 0.0429, 0.5218, 0.7901], ["Si", 0.8263, 0.4925, 0.952], ["Sr", 0.957, 0.7995, 0.9192], ["N", 0.2241, 0.0656, 0.8009], ["N", 0.9164, 0.2309, 0.8144], ["O", 0.6901, 0.3453, 0.9659], ["Si", 0.1236, 0.4515, 0.6279], ["Si", 0.7275, 0.7028, 0.8586], ["O", 0.979, 0.5142, 0.9661], ["Si", 0.1705, 0.9563, 0.7725], ["N", 0.6735, 0.3117, 0.6123], ["Sr", 0.9023, 0.4414, 0.8746], ["O", 0.917, 0.4842, 0.7288], ["O", 0.6974, 0.6807, 0.6585], ["Si", 0.6643, 0.6617, 0.9549], ["Si", 0.2674, 0.7703, 0.7507], ["Si", 0.6586, 0.6652, 0.6241], ["N", 0.707, 0.993, 0.7835], ["Sr", 0.802, 0.6477, 0.7473], ["O", 0.1058, 0.4221, 0.8516], ["Si", 0.5714, 0.8418, 0.7688], ["O", 0.4491, 0.8043, 0.6566], ["O", 0.6561, 0.3456, 0.7522], ["O", 0.0024, 0.9109, 0.7648], ["N", 0.9206, 0.7655, 0.7026], ["O", 0.1851, 0.0087, 0.6955], ["O", 0.8277, 0.1542, 0.9636], ["Sr", 0.5675, 0.8776, 0.7007], ["N", 0.8065, 0.6387, 0.9649], ["N", 0.5083, 0.5033, 0.6124], ["O", 0.1288, 0.7583, 0.6695], ["N", 0.4797, 0.3476, 0.7939], ["Si", 0.1287, 0.7819, 0.8545], ["O", 0.3197, 0.281, 0.7204], ["N", 0.6544, 0.7878, 0.7444], ["O", 0.3296, 0.6468, 0.9655], ["N", 0.0525, 0.4045, 0.6586], ["O", 0.1277, 0.8425, 0.6099], ["Si", 0.308, 0.2433, 0.8034], ["Si", 0.8414, 0.8112, 0.6778], ["O", 0.0499, 0.1347, 0.8503], ["Si", 0.7892, 0.3301, 0.7382], ["O", 0.3729, 0.543, 0.9187], ["N", 0.7911, 0.4964, 0.7971], ["Si", 0.6333, 0.3474, 0.7873], ["Si", 0.0711, 0.2819, 0.8323], ["Sr", 0.508, 0.4702, 0.6914], ["O", 0.817, 0.9455, 0.6856], ["O", 0.1975, 0.7912, 0.7204], ["Sr", 0.1329, 0.5512, 0.7009], ["Sr", 0.3316, 0.9998, 0.6505], ["O", 0.0322, 0.5048, 0.6081], ["Si", 0.9813, 0.8485, 0.6198], ["Si", 0.3477, 0.3481, 0.6246], ["N", 0.6354, 0.8057, 0.612], ["Si", 0.0344, 0.9987, 0.87], ["Si", 0.823, 0.6017, 0.8245], ["O", 0.3319, 0.1986, 0.6091], ["Si", 0.7809, 0.1683, 0.7917], ["Sr", 0.9122, 0.9672, 0.8102], ["O", 0.1376, 0.9394, 0.855], ["O", 0.336, 0.1462, 0.9658], ["Sr", 0.2654, 0.7303, 0.9166], ["N", 0.5575, 0.6454, 0.8692], ["O", 0.0771, 0.7036, 0.885], ["O", 0.088, 0.0484, 0.9014], ["O", 0.7561, 0.7134, 0.8223], ["N", 0.2236, 0.3366, 0.811], ["N", 0.5156, 0.9911, 0.6111], ["Si", 0.6307, 0.2245, 0.6873], ["O", 0.1938, 0.8546, 0.9651], ["O", 0.2257, 0.6002, 0.7497], ["Sr", 0.0312, 0.1765, 0.9328], ["O", 0.3403, 0.6897, 0.6082], ["O", 0.4799, 0.0029, 0.9678], ["O", 0.7562, 0.5551, 0.8569], ["O", 0.5179, 0.8163, 0.9087], ["O", 0.8558, 0.2685, 0.7622], ["O", 0.2857, 0.0491, 0.7464], ["Sr", 0.3916, 0.4998, 0.761], ["Si", 0.3154, 0.1304, 0.7167], ["N", 0.8639, 0.8559, 0.871], ["N", 0.5021, 0.5202, 0.9659], ["Sr", 0.4107, 0.9625, 0.8093], ["O", 0.9984, 0.9984, 0.6065], ["O", 0.3306, 0.3185, 0.6568], ["N", 0.8258, 0.6915, 0.6103], ["O", 0.4615, 0.7285, 0.7923], ["O", 0.6832, 0.3929, 0.6837], ["O", 0.6655, 0.6776, 0.9213], ["O", 1.0, 0.99, 0.9639], ["Si", 0.5344, 0.678, 0.9021], ["O", 0.4488, 0.8713, 0.7492], ["Sr", 0.8633, 0.5039, 0.6482], ["Si", 0.0992, 0.826, 0.6974], ["Si", 0.4884, 0.824, 0.6243], ["N", 0.1923, 0.809, 0.7775], ["O", 0.9674, 0.884, 0.652], ["Sr", 0.6364, 0.0569, 0.9267], ["Sr", 0.896, 0.0127, 0.7359], ["Si", 0.6619, 0.1588, 0.625], ["N", 0.6483, 0.1367, 0.6599], ["Si", 0.3529, 0.515, 0.9525], ["O", 0.0001, 0.6755, 0.8309], ["O", 0.3614, 0.9889, 0.9211], ["O", 0.8121, 0.1569, 0.6104]]}, "definitions": "The barrier for holes is the channel's valence edge less the insulator's, and that for electrons is the insulator's conduction edge less the channel's. By our own rule, the glass's valence edge passes over one filled level for every 20 anions, which in oxides usually puts it 0.2 to 0.7 eV under the highest, and with nitrogen can put it further. Its conduction edge passes over up to as many empty levels that are spread over fewer than ten atoms.", "run_times": ["r²SCAN and HSE06 on the channel's crystal (8 atoms): 8 s on 16 vCPUs (Intel Xeon).", "melt, quench and vibrations of the glass with PET-MAD, 6 runs (115 atoms): 3,086 to 3,284 s each on 4 vCPUs (AMD EPYC).", "r²SCAN relaxation of the glass in the DFT code, 6 runs (115 atoms): 226 to 850 s each on 16 vCPUs (AMD EPYC, Intel Xeon).", "levels of the glass in the DFT code, once with HSE06 and twice with dielectric-dependent PBE0, 6 runs (115 atoms): 249 to 459 s each on 16 vCPUs (AMD EPYC, Intel Xeon).", "melt and quench of the insulator on the channel with PET-MAD, 10 runs (286 atoms): 946 to 1,832 s each on 16 vCPUs (AMD EPYC, Intel Xeon).", "r²SCAN relaxation of the stack in the DFT code, 10 runs (382 atoms): 162 to 600 s each on 16 vCPUs (AMD EPYC, Intel Xeon)."]}